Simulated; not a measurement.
{"step": "CH3NC* → CH2NC* + H*", "face": "Co(0001)", "about": "Part of a network of reactions for the thermal atomic layer deposition of Co on itself. The slab was cut from the crystal at rev-vdW-DF2's lattice (a = 2.478, c = 4.003 Å), and is 6.0 Å thick, with its lowest 50% of atoms held. It's a magnet in rev-vdW-DF2, with up to 1.7 μB on an atom, and the learned potentials that proposed its structures take no spin. In rev-vdW-DF2's tests of this slab with Cl, CO and an adatom, a finer k-mesh than the energies' moved an energy of adsorption by up to 0.02 eV (1.2%), a wider cell (where the site was the same) by 0.01 eV (0.7%), and more held layers by 0.02 eV (0.9%), where the percentages are of those energies' mean size. r²SCAN+rVV10 makes the clean slab a stronger magnet than rev-vdW-DF2 does (1.80 μB an atom against 1.67), and can stand apart on it: counted from CH₄ and H₂, it puts a C atom 0.67 eV higher, against at most 0.13 on the pure metals without spin.", "method": "Plane-wave PAW DFT in our DFT code. rev-vdW-DF2 made the structures and vibrations, from starts that learned potentials proposed, and r²SCAN+rVV10, optB88-vdW and RPBE are single points on those structures. optB88-vdW is close kin to rev-vdW-DF2, so their agreement shows little, and RPBE has no dispersion, so it binds large fragments too weakly. A star marks what is adsorbed. Each fragment is alone in its cell on a clean face, where a film that grows is crowded and rough. Energies are electronic, with no zero-point energy unless they say so. The slab is Co64, with its lowest 32 atoms held, in a cell of 0.85 nm² by 22.5 Å, with a dipole correction. Its k-mesh is 2×2 shifted for structures and 3×3 shifted for energies, which are extrapolated from a Gaussian smearing of 0.2 eV. Each energy had a search for lower electronic states. rev-vdW-DF2's also tested for a magnet, and the other methods have spin only where it found one. Wavenumbers are with the slab held still, so by the reduced mass the stretch of a bond to one of its atoms is too low, by up to about half where that atom is much the lighter. Reactants and products are each at their lowest found, and apart, from runs that aren't among those timed here. Atoms count as bonded within 1.22 times the sum of their covalent radii plus 0.1 Å, and hollows of different stacking aren't told apart.", "search": "The learned potential PET-MAD began 18 scans and 40 guesses with the bonds half made, and refined the lowest, which it also tried at 24 other places. Another learned potential climbed from 32 copies of the lowest tops. DFT tried 3 of the lowest paths, and a lower one may exist. Moves between sites and conformers are taken to be faster than the step. One calculator jumped between all these structures, which is the likely cause of any warning on its trajectory's energy.", "known_errors": ["Against 15 barriers of small molecules on Ru, Rh, Ir and NiAl, derived from measurements (three are those of functionals that match molecular beams, one of them RPBE), the mean absolute error was 0.41 eV (46% of the mean size) in rev-vdW-DF2, 0.50 (55%) in r²SCAN+rVV10, 0.35 (39%) in optB88-vdW and 0.16 (18%) in RPBE. On average rev-vdW-DF2 put the 7 from the gas 0.56 eV (77%) too low, the 5 splittings on the surface 0.29 eV (31%) too low and the 3 recombinations 0.28 eV (22%) too high. In rev-vdW-DF2, 29 differences between them of over 0.2 eV (0.87 on average) were 58% off, and 86% had the right sign. So rev-vdW-DF2 missed our pass mark (0.2 eV and 25%, with differences under 50% off and 85% right in sign). RPBE met it. Trends between faces are barely tested. No measured case had a halogen, a precursor or a large ligand, or was on Mo or a silicide.", "A random 162 steps were searched again on PET-MAD alone, about three times as hard and from another seed. In rev-vdW-DF2 its top was over 0.1 eV lower (about 14% of a typical barrier) in 24, and that much higher in 11. Only 10 of the lower ones were converged saddles that lead to the products, and those were at most 0.5 eV lower.", "As a test of the program alone, VASP made r²SCAN+rVV10 single points on the same structures for 1099 steps of smaller fragments without spin. Its barriers differed from our DFT code's by a mean 0.004 eV (0.6% of their mean size), and by at most 0.03."], "outcome": "The top is a saddle that was converged on DFT's forces, with a negative curvature along its mode. DFT relaxations from its two sides gave the structures before and after it. Those could stop at 0.05 eV/Å, so either may be a shelf and no true minimum.", "top_above_the_reactants_eV": {"rev-vdW-DF2": 0.98, "r²SCAN+rVV10": 1.1, "optB88-vdW": 1.1, "RPBE": 1.45, "range": "0.47 eV, 41% of their mean size (0.12 eV without RPBE)"}, "reaction_energy_eV": {"rev-vdW-DF2": 0.31, "r²SCAN+rVV10": 0.38, "optB88-vdW": 0.39, "RPBE": 0.6, "range": "0.29 eV, 69% of their mean size (0.08 eV without RPBE)", "signs": "agree"}, "rates": {"about": "By transition-state theory, at kT/h over the highest in free energy of the top and the two sides, with no tunnelling, diffusion or count of equivalent paths. Where two fragments meet, a constant is per site, and is to be multiplied by both coverages. The adsorbate's atoms vibrate harmonically on a rigid slab, with imaginary modes and those under 50 cm⁻¹ raised to that, which understates the entropy of what is loosely bound.", "°C": [200, 300, 400], "forward": {"rev-vdW-DF2_zero_point_change_to_the_top_eV": -0.15, "rev-vdW-DF2_prefactor_over_the_top_at_300_°C_per_s": "1.8e+11", "log10_rate_constant_per_s": {"rev-vdW-DF2": [2.4, 4.0, 5.1], "r²SCAN+rVV10": [1.1, 2.9, 4.1], "optB88-vdW": [1.2, 2.9, 4.2], "RPBE": [-2.6, -0.2, 1.5], "range": [5.0, 4.2, 3.6], "range_without_RPBE": [1.3, 1.1, 1.0]}}, "backward": {"rev-vdW-DF2_zero_point_change_to_the_top_eV": -0.05, "rev-vdW-DF2_prefactor_over_the_top_at_300_°C_per_s": "5.7e+12", "log10_rate_constant_per_s": {"rev-vdW-DF2": [6.1, 7.3, 8.2], "r²SCAN+rVV10": [5.6, 6.9, 7.8], "optB88-vdW": [5.7, 7.0, 7.9], "RPBE": [4.2, 5.7, 6.8], "range": [1.9, 1.6, 1.4], "range_without_RPBE": [0.5, 0.4, 0.4]}}}, "in_rev-vdW-DF2": {"apart": {"CH3NC*": "C to 3 Co", "CH2NC*": "C to 3 Co; N to 1 Co", "H*": "H to 3 Co"}, "along_the_path": {"before": {"eV_against_the_top_on_the_structures_mesh": -0.94, "parting_C3–H6_Å": 1.1, "bonded": "C to 3 Co"}, "top": {"eV_against_the_top_on_the_structures_mesh": 0.0, "parting_C3–H6_Å": 1.59, "bonded": "C to 3 Co; N to 1 Co; C to 1 Co; H to 1 Co"}, "after": {"eV_against_the_top_on_the_structures_mesh": -0.45, "parting_C3–H6_Å": 2.43, "bonded": "C to 3 Co; N to 1 Co; C to 1 Co; H to 3 Co"}}, "at_the_top": {"bonds_to_the_slab_Å": {"C1–Co(s)": [1.87, 1.9, 1.98], "N2–Co(s)": [2.01], "C3–Co(s)": [2.22], "H6–Co(s)": [1.58]}, "own_bonds_Å": {"C1–N2": 1.31, "N2–C3": 1.41, "C3–H4": 1.09, "C3–H5": 1.1}, "bader_charge_e": -0.76, "bader_charges_e": {"C1": 0.1, "N2": -1.14, "C3": 0.26, "H4": 0.06, "H5": 0.06, "H6": -0.11}, "work_function_eV": {"clean": 5.21, "with_it": 4.74}, "d_band_centre_of_the_bonded_atoms_when_clean_eV": -1.39, "moment_of_the_cell_μB": {"clean": 106.89, "with_it": 104.86}, "largest_move_of_a_slab_atom_Å": 0.14, "wavenumbers_cm-1": "913i 153 173 288 292 304 374 406 498 760 970 1065 1135 1359 1418 1678 2964 3065", "structure_Å": "C1 0.00 0.00 1.24; N2 -0.48 1.04 1.87; C3 -1.83 1.24 2.27; H4 -2.02 2.25 2.64; H5 -2.18 0.46 2.96; H6 -2.99 0.67 1.34; Co(s) -1.17 -0.77 -0.04; Co(s) 0.10 1.57 0.03; Co(s) 1.34 -0.66 0.11; Co(s) -2.39 1.51 0.14"}}, "run_times": ["a search for a fragment's poses with the learned potential PET-MAD (70 atoms): 417 s on 16 vCPUs (Intel Xeon).", "a search for a step's saddles with the learned potential PET-MAD (70 atoms): 1,019 s on 16 vCPUs (AMD EPYC).", "rev-vdW-DF2 search for a saddle and its ends in our DFT code, with the learned potential PET-MAD choosing the steps, 2 runs (70 atoms): 777 to 990 s each on 16 vCPUs (AMD EPYC, Intel Xeon).", "rev-vdW-DF2 relaxation of a slab in our DFT code (64 atoms): 82 s on 16 vCPUs (Intel Xeon).", "rev-vdW-DF2 single point on a slab in our DFT code, with a search for lower electronic states, 3 runs (64 to 70 atoms): 138 to 294 s each on 16 vCPUs (AMD EPYC, Intel Xeon).", "r²SCAN+rVV10 single point on a slab in our DFT code, with a search for lower electronic states, 2 runs (64 to 70 atoms): 241 to 402 s each on 16 vCPUs (AMD EPYC).", "optB88-vdW single point on a slab in our DFT code, with a search for lower electronic states, 2 runs (64 to 70 atoms): 277 to 522 s each on 16 vCPUs (Intel Xeon).", "RPBE single point on a slab in our DFT code, with a search for lower electronic states, 2 runs (64 to 70 atoms): 124 to 146 s each on 16 vCPUs (AMD EPYC).", "searches for saddles and their ends with a learned potential, and not DFT (70 atoms): 16 s on one shared H100.", "rev-vdW-DF2 force constants of an adsorbate by finite differences in our DFT code (70 atoms): 1,011 s on 16 vCPUs (Intel Xeon)."]}